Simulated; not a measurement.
{"formula": "BaSrCl4", "space_group": "R-3m", "property": "relaxed structure and formation energy", "method": {"name": "r²SCAN+rVV10", "program": "dft"}, "notes": ["A learned potential took the relaxation's first steps, and DFT finished it. No distortion of lower symmetry was looked for, except any that an order of spins or orbitals brings, so the crystal may be unstable against one.", "The hull is built from a list of measured and predicted phases of these elements, in the same method. Most of those were relaxed by a learned potential and then loosely by DFT, which in a few left the potential's cell as it was.", "A label such as Cl1 counts that element's sites, in the structure's order.", "The formation energy is relative to bcc Ba, fcc Sr (ferromagnetic in r²SCAN+rVV10, unlike the real metal; the moments lower that metal by about 8 meV per Sr atom) and Cl₂ molecules.", "The gap of a halide in r²SCAN+rVV10 is typically 25 to 35% too narrow, by our tests."], "values": {"formation_energy_eV_per_atom": -2.962, "energy_above_hull_meV_per_atom": 22, "cohesive_energy_eV_per_atom": 4.53, "band_gap_eV": 5.83, "gap_is_direct": true, "least_direct_gap_eV": 5.83, "density_g_per_cm3": 3.37, "volume_Å3_per_atom": 30.12, "magnetic_order": "none", "dimensions_of_bonding": 3, "is_polar": false, "nearest_neighbours_Å": {"Sr–Cl": 2.99, "Ba–Cl": 3.12}, "neighbours": {"Ba": "8 Cl (6 at 3.12 and 2 at 3.17 Å) [BaCl₈ cube]", "Sr": "8 Cl (2 at 2.99 and 6 at 3.06 Å) [SrCl₈ cube]", "Cl1": "3 Sr at 3.06 Å and 1 Ba at 3.17 Å", "Cl2": "1 Sr at 2.99 Å and 3 Ba at 3.12 Å"}, "lowest_mixture_of_other_formulas": [{"formula": "Ba2SrCl6", "space_group": "P-62m", "share_of_atoms": 0.75, "formation_energy_eV_per_atom": -3.001, "structure_is_by_analogy": true}, {"formula": "SrCl2", "space_group": "Pnma", "share_of_atoms": 0.25, "formation_energy_eV_per_atom": -2.932, "structure_is_by_analogy": true}], "energy_above_that_mixture_meV_per_atom": 22}, "structure": {"cell": {"a": 5.043, "c": 24.612}, "sites": [["Ba", "3a", 0, 0, 0], ["Sr", "3b", 0, 0, 0.5], ["Cl", "6c", 0, 0, 0.1286], ["Cl", "6c", 0, 0, 0.3787]], "relaxed_in": "r²SCAN+rVV10", "before_relaxation": {"source": "a calculated one from the Alexandria database", "space_group": "R-3m", "cell": {"a": 5.123, "c": 24.968}, "sites": [["Ba", "3a", 0, 0, 0], ["Sr", "3b", 0, 0, 0.5], ["Cl", "6c", 0, 0, 0.1288], ["Cl", "6c", 0, 0, 0.3788]]}}, "notes_on_the_results": {"notes": ["Through its 8 Cl, Ba shares edges with 6 Ba and 6 Sr. Through its 8 Cl, Sr shares edges with 6 Ba and 6 Sr.", "The SrCl₂ in the mixture lies 9 meV per atom below a measured form, which is in space group Fm-3m (COD 1541509).", "Another structure of this formula, one from OQMD in space group P4/mmm, lies 1 meV per atom above the crystal, which counts as a tie, and has nearly the same volume.", "No moments survive from a start with parallel spins.", "The band gap is direct, at the zone-boundary point k = (0, 0.5, 1). Here k is in the reciprocal axes of the conventional cell."], "on_the_method": {"known_error": "On compounds with a large volume per atom in our tests, it missed measured formation enthalpies by 0.06 eV per atom and volumes by 1.7% on average. Its competing phases and elements may have used any of our builds. Put on one zero, their energies agreed within 0.13 meV per atom in nine of ten, but about one magnetic run in fifty ended in another state."}}, "run_times": {"relaxation_and_ground_state": ["The learned potential PET-MAD, first guess at the structure, which DFT may not use (6 atoms): 11 s on 4 vCPUs (AMD EPYC).", "r²SCAN+rVV10 single point, 2 runs (6 atoms): 7 s (49 k-points, spin-polarised) and 7 s (256 k-points) on 4 vCPUs (Intel Xeon).", "r²SCAN+rVV10 relaxation (6 atoms, 49 k-points, 5 steps): 14 s on 4 vCPUs (Intel Xeon).", "r²SCAN+rVV10 single point with band energies, 2 runs (6 atoms, 64 k-points): 4 s (bands at 5 k-points) and 6 s (bands at 35 k-points) on 4 vCPUs (Intel Xeon).", "Together these used 3.3 vCPU-minutes."]}}